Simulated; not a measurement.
{"formula": "CaMg(AsO4)F", "space_group": "C2/c", "property": "point defect", "of": {"defect": "Mg vacancy"}, "method": {"name": "DD-RSH-CAM supercell at one k-point, with the atoms held where r²SCAN left them after a search in PBEsol, and corrected for its size", "program": "VASP 6.6.1, with our DFT code for the band gap and the permittivities, and pydefect 0.10.1 for the correction"}, "notes": ["Charges from +4 to −2 were calculated, in a supercell of 80 atoms whose images lie 10.0 Å apart. There, at one mean-value k-point, away from Γ, VASP relaxed 46 defect structures with PBEsol, and then, with r²SCAN, the best at each charge that the defect held. A relaxation stops, often at its first step in the second functional, once it is predicted to gain under 4 meV more in the first or 8 meV in the second, and that gain is counted. One that runs out of steps may have up to 50 meV left. The size correction (after Kumagai and Oba) uses a static permittivity of 7.9 to 15.1 by axis.", "At a charge of 0 or above, the vacancy's holes can bond the anions around it in many ways. So further starting structures brought those anions together, or moved one towards the empty site. The most promising new structures, if any, were also relaxed in r²SCAN, and count where it finds them clearly lower. A still lower one isn't ruled out.", "Each charge's spin was chosen at a k-point that splits degenerate levels, and in PBEsol unless another came close there, so a higher one may be the true one. Only the nearest neighbours are listed, so longer bonds may be left out.", "The remaining notes are on the crystal's structure and ground state.", "The gap in r²SCAN is typically 20 to 30% too narrow, by our tests."], "caution": "Some of these results are doubtful; see the notes after them.", "values": {"host_band_gap_eV": 8.84, "stable_charges": [3, 2, -2], "transition_levels": [{"charges": "+3/+2", "above_valence_band_eV": 1.94, "below_conduction_band_eV": 6.9}, {"charges": "+2/-2", "above_valence_band_eV": 3.42, "below_conduction_band_eV": 5.41}]}, "structure": {"cell": {"a": 6.698, "b": 8.944, "c": 7.066, "beta": 113.42}, "sites": [["Ca", "4e", 0, 0.3322, 0.25], ["Mg", "4a", 0, 0, 0], ["As", "4e", 0, 0.6787, 0.25], ["O", "8f", 0.1133, 0.2152, 0.6203], ["O", "8f", 0.179, 0.438, 0.9231], ["F", "4e", 0, 0.0818, 0.25]], "relaxed_in": "r²SCAN", "starting_structure": "a calculated one from the Materials Project"}, "ground_state": {"method": "r²SCAN", "program": "our DFT code", "energy_above_hull_meV_per_atom": 0, "magnetic_order": "none"}, "notes_on_the_results": {"notes": ["VASP then ran DD-RSH-CAM on eight of the defect's structures and on the perfect cell, with the atoms held. Those are the states that were stable in r²SCAN or might become so, and the hybrid hasn't tested any other charge. The valence-band top is the perfect cell's highest level, moved by r²SCAN's step from its k-point to the true top, and the gap of 8.8 eV is DD-RSH-CAM's by our DFT code. DD-RSH-CAM's share of exact exchange falls from 100% at short range to 36% at long range, which is the inverse of the crystal's electronic permittivity, and is half way between at 0.3 Å.", "As the Fermi level rises through the gap, the defect's charge goes from +3 to +2, then −2. (+3/+2) lies 1.94 eV above the valence-band top and 6.90 eV below the conduction-band bottom. (+2/−2) lies 3.42 eV above the valence-band top and 5.41 eV below the conduction-band bottom. It takes more than one electron at once (negative U), and there the charge +1 lies 0.10 eV higher, 0 lies 0.42 eV higher and −1 lies 0.12 eV higher.", "Counting from the valence-band top, the study from r²SCAN's energies, in HSE06's gap of 6.3 eV, has (+3/+2) at 0.88 eV; (+2/−1) unsettled at 1.40 eV; (−1/−2) at 2.26 eV. That puts (+3/+2) 5.44 eV and (−1/−2) 4.06 eV below HSE06's conduction-band bottom. That study's energy at a charge of −1 isn't plain r²SCAN's, whose self-interaction tends to spread a carrier. The trapped hole's energy is taken from its orbital, as calculated in the same structure without that carrier.", "At a charge of −2, its 2 nearest F (at first 1.91 Å away) move about 0.05 Å inwards, and its 4 nearest O (at first 2.07 to 2.12 Å away) move about 0.3 Å outwards. At a charge of +2, with two unpaired electrons and 99% of the atoms' spin on two O, one As atom nearby moves 1.3 Å away from the site, and then has 4 O at 1.64 to 1.93 Å, while one other As atom moves 0.9 Å away from the site, and two O have formed a bond of 1.21 Å. At a charge of +3, with one unpaired electron and 95% of the atoms' spin on three O, one O atom nearby moves 2.8 Å, into the empty site, and then has 1 O at 1.22 Å.", "At a charge of +3, DD-RSH-CAM leaves a force of 4.8 eV/Å, net of any in the perfect cell, on an atom, so that state might gain up to some tenths of an eV by relaxing. With self-interaction taken out, the study in r²SCAN traps a hole 2.26 eV from the valence-band top, at a charge of −1. Methods can differ by half an eV or more on such a carrier, even on one structure.", "In the study in r²SCAN, the last hole at a charge of +3 is bound hardly more deeply, if at all, than one that traps itself in the perfect crystal, which gains 1.13 eV with its self-interaction avoided. So it may belong or pass to the host, and that charge may not be stable. In our tests on nine oxides of Zn, Cd or main-group metals, DD-RSH-CAM's gap was always wider than the measured one, by 0.7 eV on average. So this gap may be too wide, and levels may lie nearer one edge or both than is given.", "The remaining notes are on the crystal's structure and ground state.", "The crystal's relaxation began in space group Cc with 16 atoms in the primitive cell, and ended within 0.03 Å of the higher symmetry of space group C2/c."], "on_the_method": {"known_error": "This sort of defect wasn't checked systematically, but donors' levels deeper than 0.1 eV were 0.4 eV from measured ones on average, and anion vacancies' 0.2 eV."}}, "run_times": {"this_property": ["Our DFT code, r²SCAN DFPT permittivity and Born charges with their ground state (16 atoms, 48 k-points, further k-points of its own for the field's response): 13 s on 16 vCPUs (AMD EPYC).", "Our DFT code, RPA@r²SCAN dielectric matrix at one q-point with its ground state (16 atoms, 3 k-points, 810 empty bands, 150 eV screening cutoff): 15 s on 16 vCPUs (AMD EPYC).", "Our DFT code, DD-RSH-CAM single point (16 atoms, 30 k-points): 33 s on 16 vCPUs (Intel Xeon).", "Our DFT code, r²SCAN single point (16 atoms, 48 k-points): 9 s on 4 vCPUs (AMD EPYC).", "Our DFT code, HSE06 single point (16 atoms, 30 k-points): 26 s on 16 vCPUs (AMD EPYC).", "Our DFT code, r²SCAN single point with band energies (16 atoms, 120 k-points, bands at 4 k-points): 17 s on 4 vCPUs (AMD EPYC).", "Our DFT code, r²SCAN DFPT Γ-point phonons, permittivity and Born charges with their ground state (16 atoms, 48 k-points, further k-points of its own for the field's response): 34 s on 16 vCPUs (AMD EPYC).", "pydefect, finite-size charge corrections, 55 runs: 2 to 5 s each on 4 vCPUs (AMD EPYC), summing to 2.3 min.", "Its runs, timed or not, include those on the perfect crystal, and the semilocal search for the defect's structures."]}}